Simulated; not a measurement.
{"series": "Loss of a proton from Sn(II) with 1 × malonate, at a net charge of q", "what_changes": "the net charge q, by protons", "about": "These values are gathered from the members' own records, and the series may have further members that aren't given here. A pair of members is compared in the methods that have both. The methods disagree on it if two put it in opposite orders, each by more than any stated margin, and it's otherwise too close to tell if one is within that margin. Signs are counted likewise. A percentage is null where the mean size is within the margin. Agreement between methods doesn't show that they're right.", "quantities": [{"quantity": "pKa, with 12 outer waters", "methods_and_checks": ["Single points in def2-TZVPD and SMD water, with any CCSD(T) in a local approximation (DLPNO) and near its basis limit, on B3LYP-D4's structures and vibrations of the lowest forms that a learned potential proposed, at 25 °C. Any CCSD(T) has ωB97M-V's outer waters. All methods share their arrangements, which scatter by about 6 kJ/mol a solute, so small differences between members may be chance. Against 183 pKa values of complexes and oxoacids that were measured, or follow from measured constants, ωB97M-V's values with 12 outer waters were 1.6 powers of ten off on average (26% of their mean size), with a mean error of −0.3. The other methods' average misses were: PBE0-D3(BJ) 2.2, r²SCAN-D4 2.6, CCSD(T) 2.1 (on 81). Between like-charged cases that differ only in the ion or the ligand, the 1548 changes were off by 55% of their measured mean size, and 90% of the 1221 of a power of ten or more had the right sign. Within one oxidation state, the 563 changes were off by 80% of their measured mean size, and 85% of the 362 of a power of ten or more had the right sign. The check of ωB97M-V, whose marks were 2 powers of ten, 50% and 85%, was missed. "], "members": [{"member": "q = +1", "note": "[Sn(C₃H₃O₄)(H₂O)₃]⁺ ⇌ [Sn(C₃H₂O₄)(H₂O)₂] + H₂O + H⁺.", "ωB97M-V": 2.3, "PBE0-D3(BJ)": 1.9, "r²SCAN-D4": 1.8, "CCSD(T)": 0.9}, {"member": "q = 0", "note": "[Sn(C₃H₂O₄)(H₂O)₂] ⇌ [Sn(C₃H₂O₄)(OH)]⁻ + H₂O + H⁺.", "ωB97M-V": 6.1, "PBE0-D3(BJ)": 4.8, "r²SCAN-D4": 4.9, "CCSD(T)": 5.7}], "agreement": {"margin": 0.5, "all methods": {"on_each_member's_sign": {"agree": 2, "disagree": 0}, "on_each_pair's_order": {"agree": 1, "disagree": 0}}, "PBE0-D3(BJ) against ωB97M-V": {"on_each_member's_sign": {"agree": 2, "disagree": 0}, "on_each_pair's_order": {"agree": 1, "disagree": 0}, "mean_difference": -0.85, "mean_absolute_difference_as_percent_of_the_mean_size": 20.2, "mean_absolute_difference_in_changes_between_members_as_percent_of_their_mean_size": 23.7}, "r²SCAN-D4 against ωB97M-V": {"on_each_member's_sign": {"agree": 2, "disagree": 0}, "on_each_pair's_order": {"agree": 1, "disagree": 0}, "mean_difference": -0.85, "mean_absolute_difference_as_percent_of_the_mean_size": 20.2, "mean_absolute_difference_in_changes_between_members_as_percent_of_their_mean_size": 18.4}, "CCSD(T) against ωB97M-V": {"on_each_member's_sign": {"agree": 2, "disagree": 0}, "on_each_pair's_order": {"agree": 1, "disagree": 0}, "mean_difference": -0.9, "mean_absolute_difference_as_percent_of_the_mean_size": 21.4, "mean_absolute_difference_in_changes_between_members_as_percent_of_their_mean_size": 26.3}}}, {"quantity": "pKa, with no outer waters", "methods_and_checks": ["Single points in def2-TZVPD and SMD water, with any CCSD(T) in a local approximation (DLPNO) and near its basis limit, on B3LYP-D4's structures and vibrations of the lowest forms that a learned potential proposed, at 25 °C. Each species' form was chosen by ωB97M-V, allowing for outer waters, and so needn't be its lowest without them, or in another method. Against 184 pKa values of complexes and oxoacids that were measured, or follow from measured constants, ωB97M-V's values with no outer waters were 3.7 powers of ten off on average (61% of their mean size), with a mean error of −1.6. The other methods' average misses were: PBE0-D3(BJ) 3.7, r²SCAN-D4 3.6, LC-ωPBE-D3(BJ) 3.8, CCSD(T) 4.3 (on 98). Between like-charged cases that differ only in the ion or the ligand, the 1583 changes were off by 91% of their measured mean size, and 87% of the 1256 of a power of ten or more had the right sign. Within one oxidation state, the 564 changes were off by 118% of their measured mean size, and 85% of the 363 of a power of ten or more had the right sign. The check of ωB97M-V, whose marks were 2 powers of ten, 50% and 85%, was missed. "], "members": [{"member": "q = +1", "note": "[Sn(C₃H₃O₄)(H₂O)₃]⁺ ⇌ [Sn(C₃H₂O₄)(H₂O)₂] + H₂O + H⁺.", "ωB97M-V": -3.6, "PBE0-D3(BJ)": -0.8, "r²SCAN-D4": -1.4, "LC-ωPBE-D3(BJ)": -1.7, "CCSD(T)": -3.3}, {"member": "q = 0", "note": "[Sn(C₃H₂O₄)(H₂O)₂] ⇌ [Sn(C₃H₂O₄)(OH)]⁻ + H₂O + H⁺.", "ωB97M-V": 1.3, "PBE0-D3(BJ)": 3.8, "r²SCAN-D4": 2.6, "LC-ωPBE-D3(BJ)": 3.1, "CCSD(T)": 2.6}], "agreement": {"margin": 0.5, "all methods": {"on_each_member's_sign": {"agree": 2, "disagree": 0}, "on_each_pair's_order": {"agree": 1, "disagree": 0}}, "PBE0-D3(BJ) against ωB97M-V": {"on_each_member's_sign": {"agree": 2, "disagree": 0}, "on_each_pair's_order": {"agree": 1, "disagree": 0}, "mean_difference": 2.65, "mean_absolute_difference_as_percent_of_the_mean_size": 108.2, "mean_absolute_difference_in_changes_between_members_as_percent_of_their_mean_size": 6.1}, "r²SCAN-D4 against ωB97M-V": {"on_each_member's_sign": {"agree": 2, "disagree": 0}, "on_each_pair's_order": {"agree": 1, "disagree": 0}, "mean_difference": 1.75, "mean_absolute_difference_as_percent_of_the_mean_size": 71.4, "mean_absolute_difference_in_changes_between_members_as_percent_of_their_mean_size": 18.4}, "LC-ωPBE-D3(BJ) against ωB97M-V": {"on_each_member's_sign": {"agree": 2, "disagree": 0}, "on_each_pair's_order": {"agree": 1, "disagree": 0}, "mean_difference": 1.85, "mean_absolute_difference_as_percent_of_the_mean_size": 75.5, "mean_absolute_difference_in_changes_between_members_as_percent_of_their_mean_size": 2.0}, "CCSD(T) against ωB97M-V": {"on_each_member's_sign": {"agree": 2, "disagree": 0}, "on_each_pair's_order": {"agree": 1, "disagree": 0}, "mean_difference": 0.8, "mean_absolute_difference_as_percent_of_the_mean_size": 32.7, "mean_absolute_difference_in_changes_between_members_as_percent_of_their_mean_size": 20.4}}}]}